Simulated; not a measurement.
{"formula": "LaYCo6", "space_group": "R3m", "property": "Bader charges", "method": {"name": "r²SCAN, with Bader's analysis of the density", "program": "our DFT code", "known_error": "In our tests on over 100 crystals, our DFT code's and VASP's mean charges of an element differed by 0.01 e in the median, and by about 0.3 e at most, in perchlorates, where our DFT code's match a calculation with all the electrons."}, "notes": ["Sites are numbered by element in the order of the structure's list, and are given only where an element's atoms differ by 0.05 e or more.", "A Bader charge is not an oxidation state: in a salt it's usually smaller, and in an alloy it also counts how the atoms share the space.", "Our own script averages the atoms' charges, and gives any maximum of the density on a bond between two like atoms of a non-metal or metalloid to those atoms.", "Electrons between the atoms, as in an electride, count as an atom's unless the density has a maximum there.", "The remaining notes are on the crystal's structure and ground state.", "r²SCAN puts the magnetic metals Cr, Fe and Co too low in energy beside many of their compounds, so one that has been made can seem unstable, most of all where that element is among its competing phases.", "r²SCAN can give a metal moments that are too large, or that the real one lacks, and can choose the wrong order."], "values": {"mean_charges_e": {"La": 1.09, "Y": 1.62, "Co": -0.45}, "charges_of_unlike_sites_e": {"Y1": 1.68, "Y2": 1.68, "Y3": 1.5, "Co1": -0.34, "Co2": -0.63, "Co3": -0.34, "Co4": -0.33, "Co5": -0.56, "Co6": -0.34, "Co7": -0.44, "Co8": -0.47, "Co9": -0.44, "Co10": -0.51}, "mean_basin_volumes_Å3": {"La": 19.9, "Y": 14.7, "Co": 14.6}}, "structure": {"cell": {"a": 5.087, "c": 49.01}, "sites": [["La", "3a", 0, 0, 0], ["La", "3a", 0, 0, 0.1427], ["La", "3a", 0, 0, 0.5], ["Y", "3a", 0, 0, 0.0709], ["Y", "3a", 0, 0, 0.5721], ["Y", "3a", 0, 0, 0.6423], ["Co", "3a", 0, 0, 0.2353], ["Co", "3a", 0, 0, 0.3212], ["Co", "3a", 0, 0, 0.4074], ["Co", "3a", 0, 0, 0.7339], ["Co", "3a", 0, 0, 0.8213], ["Co", "3a", 0, 0, 0.9089], ["Co", "9b", 0.1565, 0.8435, 0.8667], ["Co", "9b", 0.1575, 0.8425, 0.3651], ["Co", "9b", 0.1767, 0.8233, 0.4426], ["Co", "9b", 0.1762, 0.8238, 0.9442]], "relaxed_in": "r²SCAN", "starting_structure": "a guess, made by putting other elements into another crystal's structure, and relaxing or resizing it with learned potentials"}, "ground_state": {"method": "r²SCAN", "program": "our DFT code", "energy_above_hull_meV_per_atom": 82, "magnetic_order": "ferromagnetic"}, "run_times": {"this_property": ["Our DFT code, r²SCAN single point with Bader charges (24 atoms, 338 k-points, spin-polarised): 7.6 min on 16 vCPUs (Intel Xeon)."]}}